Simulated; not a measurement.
{"fragment": "CH3CH2OH", "formula": "C2H6O", "covered_by": "F*, 12 in the cell, or 11.6 a nm²", "face": "Ir(111)", "about": "Part of a network of reactions for the thermal atomic layer deposition of Ir on itself. The slab was cut from the crystal at rev-vdW-DF2's lattice (a = 3.859 Å), and is 11.1 Å thick, with its lowest 67% of atoms held. In rev-vdW-DF2's tests of this slab with Cl, CO and an adatom, a finer k-mesh than the energies' moved an energy of adsorption by up to 0.02 eV (1.0%), a wider cell (where the site was the same) by 0.05 eV (2.3%), and more held layers by 0.06 eV (2.9%), where the percentages are of those energies' mean size.", "method": "Plane-wave PAW DFT in our DFT code. rev-vdW-DF2 made the structures and vibrations, from starts that learned potentials proposed, and r²SCAN+rVV10, optB88-vdW and RPBE are single points on those structures. optB88-vdW is close kin to rev-vdW-DF2, so their agreement shows little. RPBE has no dispersion, so it binds large fragments too weakly, to the slab and to each other. A star marks what is adsorbed. Energies are electronic, with no zero-point energy unless they say so. PET-MAD ran with D3 dispersion. The slab is Ir96, with its lowest 64 atoms held, in a cell of 1.03 nm² by 27.5 Å, with a dipole correction. Its k-mesh is 2×2 shifted for structures and 3×3 shifted for energies, which are extrapolated from a Gaussian smearing of 0.2 eV. Each energy had a search for lower electronic states. rev-vdW-DF2's also tested for a magnet, and the other methods have spin only where it found one. In a bond or a structure the slab's atoms are marked (s) and the layer's (l), and z is from the slab's highest atom under the layer alone. Atoms count as bonded within 1.22 times the sum of their covalent radii plus 0.1 Å, and hollows of different stacking aren't told apart. Wavenumbers are with the slab held still, so by the reduced mass the stretch of a bond to one of its atoms is too low, by up to about half where that atom is much the lighter. The layer is held still too, so the stretch of a heavy atom's bond to one of its light atoms can be several times too low. The layer's copies are spectators, and whatever the equation names is added to them. Every structure has that same count, which stay whole on the slab but are arranged anew, and its energy is taken against the layer alone, as its own search arranged it, which needn't be the lowest way. What is added can squeeze the spectators into the rest of a small cell, which can cost more than on a wide face at this coverage. Only a metal atom that is added, bare or in a complex, may bond to spectators, and not if one of its ligands is their like. Any other bond to one counts as another species, and so as another step. Whether such a layer would form, or last at a process's temperature, isn't tested here.", "the_layer_alone_in_rev-vdW-DF2": {"copies_by_their_bonds": {"F to 1 Ir": 12}}, "known_errors": ["Against 9 binding energies of H, O and small molecules on Ru, Rh and Ir, derived from measurements, the mean absolute error was 0.33 eV (29% of the mean size) in rev-vdW-DF2, 0.49 (43%) in r²SCAN+rVV10, 0.33 (29%) in optB88-vdW and 0.29 (25%) in RPBE. In rev-vdW-DF2, all of them were too strong. RPBE's error is mostly that of NH₃ and two alkanes, which it binds too weakly or not at all. In rev-vdW-DF2, 7 differences between them of over 0.2 eV (0.61 on average) were 25% off, and 100% had the right sign. So rev-vdW-DF2 missed our pass mark (0.2 eV and 25%, with differences under 50% off and 85% right in sign). Trends between faces are barely tested. No measured case had a halogen, a precursor or a large ligand, or was on Mo or a compound.", "That check is of clean faces. Among spectators only two values were checked, water's binding among O on Ru and CO's barrier to burning among O on Rh (with 0.44 of a layer, against the measured 0.5), and the mean absolute error was 0.18 eV (20% of the mean size) in rev-vdW-DF2, 0.33 (37%) in r²SCAN+rVV10, 0.18 (21%) in optB88-vdW and 0.27 (30%) in RPBE. These are too few for a pass.", "A lower arrangement may exist. A fragment that is no step's reactant has seldom had such a start.", "Of 161 random states and tops on covered faces, a search twice as long from another seed found one lower by over 0.1 eV for 29 (18%), by 1.12 eV at most, and only a higher one for 25. It found one for 1 of the 2 that had none.", "In 14 random cases with no spin in the narrower cells, VASP's r²SCAN+rVV10 gave the saddles' heights over their two ends within 0.008 eV of this program's on average (1.0% of their mean size), and 0.04 eV at worst."], "search": "The learned potential PET-MAD relaxed 72 starts, and then 32 changes to the lowest. Some were set aside, as it broke up (1 start); it bonded to a spectator (1 start). Another learned potential relaxed the lowest again. DFT relaxed 5 of the proposed structures.", "reaction": "CH3CH2OH(g) → CH3CH2OH*", "its_energy_eV": {"covered": {"rev-vdW-DF2": -2.15, "r²SCAN+rVV10": -2.54, "optB88-vdW": -2.25, "RPBE": -0.83, "range": "1.71 eV, 88% of their mean size (0.39 eV without RPBE)", "signs": "agree"}, "clean": {"rev-vdW-DF2": -0.79, "r²SCAN+rVV10": -1.0, "optB88-vdW": -0.83, "RPBE": 0.04}}, "rise_from_the_clean_face_eV": {"rev-vdW-DF2": -1.36, "r²SCAN+rVV10": -1.54, "optB88-vdW": -1.42, "RPBE": -0.87, "range": "0.67 eV, 52% of their mean size (0.18 eV without RPBE)", "signs": "agree"}, "in_rev-vdW-DF2": {"bonded": "O to 1 Ir", "bonded_on_the_clean_face": "O to 1 Ir", "bonds_to_the_slab_Å": {"O8–Ir(s)": [2.1]}, "own_bonds_Å": {"C1–H2": 1.1, "C1–H3": 1.1, "C1–H4": 1.14, "C1–C5": 1.5, "C5–H6": 1.1, "C5–H7": 1.11, "C5–O8": 1.46, "O8–H9": 1.01}, "bader_charge_e": 0.36, "bader_charges_e": {"C1": 0.03, "H2": 0.09, "H3": 0.07, "H4": -0.03, "C5": 0.43, "H6": 0.08, "H7": 0.05, "O8": -1.01, "H9": 0.65}, "work_function_eV": {"the_layer_alone": 8.29, "with_it": 7.02}, "wavenumbers_cm-1": "87 126 166 185 226 297 382 455 720 750 832 976 1033 1073 1218 1260 1297 1316 1362 1390 1410 2534 2834 2990 2999 3046 3061", "to_the_nearest_spectators_Å": ["H9–F(l) 1.65", "H9–F(l) 2.30", "H4–F(l) 2.68"], "structure_Å": "C1 0.00 0.00 3.01; H2 0.85 0.34 3.62; H3 -0.94 0.44 3.36; H4 0.22 0.48 2.00; C5 -0.05 -1.50 2.92; H6 -0.19 -1.96 3.90; H7 0.88 -1.93 2.47; O8 -1.20 -1.89 2.11; H9 -1.55 -2.81 2.33; Ir(s) -1.16 -1.84 0.01; F(l) -2.46 -4.13 1.94; F(l) 0.21 -4.22 1.91; F(l) 1.54 2.82 1.90"}, "run_times": ["a search for a fragment's layers with the learned potential PET-MAD (118 atoms): 2,085 s on 16 vCPUs (AMD EPYC).", "anneals by molecular dynamics, and relaxations with a learned potential, and not DFT (108 atoms): 127 s on one shared H100.", "relaxations with a learned potential, and not DFT, 2 runs (108 to 117 atoms): 1 to 2 s each on one shared H100.", "rev-vdW-DF2 relaxation of a slab in our DFT code, 9 runs (108 to 117 atoms): 71 to 393 s each on 16 vCPUs (AMD EPYC, Intel Xeon).", "rev-vdW-DF2 single point on a slab in our DFT code, with a search for lower electronic states, 3 runs (108 to 117 atoms): 63 to 1,831 s each on 16 vCPUs (AMD EPYC, Intel Xeon).", "a search for a fragment's poses with the learned potential PET-MAD (105 atoms): 680 s on 16 vCPUs (AMD EPYC).", "a search for a fragment's poses among spectators with the learned potential PET-MAD (117 atoms): 790 s on 16 vCPUs (Intel Xeon).", "r²SCAN+rVV10 single point on a slab in our DFT code, with a search for lower electronic states, 2 runs (108 to 117 atoms): 305 to 592 s each on 16 vCPUs (AMD EPYC, Intel Xeon).", "optB88-vdW single point on a slab in our DFT code, with a search for lower electronic states, 2 runs (108 to 117 atoms): 67 to 263 s each on 16 vCPUs (AMD EPYC, Intel Xeon).", "RPBE single point on a slab in our DFT code, with a search for lower electronic states, 2 runs (108 to 117 atoms): 52 to 129 s each on 16 vCPUs (AMD EPYC, Intel Xeon).", "rev-vdW-DF2 force constants of an adsorbate by finite differences in our DFT code, 2 runs (117 atoms): 725 to 1,514 s each on 16 vCPUs (AMD EPYC, Intel Xeon)."]}